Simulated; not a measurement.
{"formula": "ZrIr7", "space_group": "Fm-3m", "property": "Mössbauer parameters", "of": {"nucleus": "193Ir"}, "method": {"name": "r²SCAN", "program": "dft", "known_error": "These runs use's own PAW data, which differ from the ground state's."}, "notes": ["Spin–orbit coupling is left out, which can move the gradients at and beside Ir. In our tests it moved some heavy elements' by next to nothing, and Bi's in Bi₂Se₃ by over half.", "Where the asymmetry is near 1, the signs and Vzz's axis say little."], "structure": {"cell": {"a": 7.796}, "sites": [["Zr", "4a", 0, 0, 0], ["Ir", "4b", 0.5, 0.5, 0.5], ["Ir", "24d", 0, 0.25, 0.25]], "relaxed_in": "r²SCAN", "starting_structure": "a calculated one from the Alexandria database"}, "values": {"sites": {"Ir1": {"isomer_shift_mm_per_s": -0.16, "quadrupole_splitting_mm_per_s": 0}, "Ir2": {"isomer_shift_mm_per_s": 0.26, "quadrupole_splitting_mm_per_s": 0.74, "Vzz_1e21_V_per_m2": 4.22, "asymmetry": 0.92, "Vzz_axis": "along ⟨110⟩ (towards a neighbouring Ir)"}}, "mean_isomer_shift_mm_per_s": 0.2}, "ground_state": {"method": "r²SCAN", "program": "dft", "energy_above_hull_meV_per_atom": 13, "magnetic_order": "none"}, "notes_on_the_results": {"notes": ["The parameters are for atoms at rest. Velocities are for the γ ray of 73 keV. The splitting has the sign of eQVzz, for the ground level's tabulated quadrupole moment Q of +751 mb (Stone, IAEA, INDC(NDS)-0833, 2021). A site's number counts its element's sites in the structure's order.", "By Löwdin's projections in the DFT code, Ir1's d orbitals hold 7.83 electrons; Ir2's d orbitals hold 7.91 electrons, and dxy + dx²−y² − (dxz + dyz)/2 − dz² is +0.11, with z along the axis of Vzz. These counts move charge from anions to cations, so they compare only between sites with like neighbours, and to about 0.03 electron. A positive imbalance makes Vzz more positive, but uneven p orbitals, which aren't counted, often outweigh it.", "The isomer shift is against Ir metal, from the density at the nucleus by a straight line that is fitted to the measured shifts of 7 sites. So few sites make the known error itself unsure, and five of them are complex ions, which we calculated in salts of our own choice."]}, "run_times": {"this_property": ["r²SCAN single point with electric field gradients (8 atoms, 15×15×15 k-mesh): 34 s on 4 vCPUs (Intel Xeon).", "r²SCAN single point with electric field gradients on a coarser k-mesh as a check (8 atoms, 12×12×12 k-mesh): 34 s on 4 vCPUs (Intel Xeon).", "r²SCAN single point (8 atoms, 9×9×9 k-mesh): 11 s on 4 vCPUs (AMD EPYC).", "Together these used 5.3 vCPU-minutes."]}}